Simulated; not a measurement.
{"formula": "Y7AsS5", "space_group": "Cmcm", "property": "electric field gradients and quadrupole couplings", "method": {"name": "r²SCAN", "program": "dft", "known_error": "In our tests on 74 crystals, none a known magnet or with a U, 83 quadrupole couplings lay typically 10% from the measured ones, but small ones can be far off, and in four salts with nearly degenerate d orbitals Fe's Mössbauer splittings were mostly 1.6 to 3 times too large."}, "notes": ["The gradients are for atoms at rest. Vzz is the tensor's principal value of largest size. A coupling is the size of eQVzz/h, for the isotope's tabulated quadrupole moment Q (Stone, IAEA, INDC(NDS)-0833, 2021). A site's number counts its element's sites in the structure's order.", "The gradients are those of the magnetic state, whose order, uneven filling of the orbitals or slight distortion can give a site a gradient or an asymmetry that the structure's symmetry forbids. Where it makes a site's atoms differ, the largest is given. An NQR line leaves out the hyperfine field of that order, which would split it."], "caution": "Some of these results are doubtful; see the notes after them.", "values": {"sites": {"Y1": {"Vzz_1e21_V_per_m2": -1.64, "asymmetry": 0.34}, "Y2": {"Vzz_1e21_V_per_m2": 4.54, "asymmetry": 0.01}, "Y3": {"Vzz_1e21_V_per_m2": -1.37, "asymmetry": 0.62}, "Y4": {"Vzz_1e21_V_per_m2": -1.93, "asymmetry": 0.08}, "As": {"Vzz_1e21_V_per_m2": 9.83, "asymmetry": 0.81, "Vzz_axis": "along c", "isotope": "75As", "quadrupole_coupling_size_MHz": 74.0, "highest_NQR_line_MHz": 40.8}, "S1": {"Vzz_1e21_V_per_m2": 1.37, "asymmetry": 0.1, "isotope": "33S", "quadrupole_coupling_size_MHz": 2.3, "highest_NQR_line_MHz": 1.15}, "S2": {"Vzz_1e21_V_per_m2": -0.41, "asymmetry": 0.52, "isotope": "33S", "quadrupole_coupling_size_MHz": 0.68, "highest_NQR_line_MHz": 0.355}, "S3": {"Vzz_1e21_V_per_m2": -1.17, "asymmetry": 0.01, "isotope": "33S", "quadrupole_coupling_size_MHz": 1.96, "highest_NQR_line_MHz": 0.98}}}, "structure": {"cell": {"a": 3.901, "b": 12.855, "c": 23.158}, "sites": [["Y", "4c", 0, 0.4696, 0.25], ["Y", "8f", 0, 0.0929, 0.6148], ["Y", "8f", 0, 0.1873, 0.1775], ["Y", "8f", 0, 0.3619, 0.5374], ["As", "4c", 0, 0.8062, 0.25], ["S", "4a", 0, 0, 0], ["S", "8f", 0, 0.2762, 0.071], ["S", "8f", 0, 0.4511, 0.6425]], "relaxed_in": "r²SCAN", "starting_structure": "a calculated one from the Alexandria database"}, "ground_state": {"method": "r²SCAN", "program": "dft", "energy_above_hull_meV_per_atom": 33, "magnetic_order": "ferromagnetic", "kind_of_order_is_decided_in_this_method": false}, "notes_on_the_results": {"notes": ["By Löwdin's projections, As's p orbital along the axis of Vzz holds 1.28 electrons, and the two across it 1.34 each on average. These counts move charge from anions to cations, so they compare only between sites with like neighbours, and to about 0.03 electron. In our tests an imbalance of under 0.2 electron followed the gradient poorly.", "At Y1, Y2, Y3, Y4, S1, S2 and S3, a coarser mesh of k-points may change the gradient by up to a quarter, or by 0.04 × 10²¹ V/m² where it is small.", "Where the asymmetry is near 1, Vzz's sign and axis say little.", "The remaining notes are on the crystal's structure and ground state.", "DFT often gives a metal weak moments that the real one lacks, so this one's may not be real."]}, "run_times": {"this_property": ["r²SCAN single point with electric field gradients, 2 runs (26 atoms, spin-polarised): 86 s (96 k-points) and 2.1 min (216 k-points) on 16 vCPUs (Intel Xeon).", "r²SCAN single point (26 atoms, 216 k-points, spin-polarised): 1.8 min on 16 vCPUs (AMD EPYC).", "Together these used 86 vCPU-minutes."]}}